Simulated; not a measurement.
{"formula": "K2NaInCl4", "space_group": "P2/m", "property": "orbital make-up of the electronic states", "method": {"name": "r²SCAN+rVV10, with Löwdin's projections of the states", "program": "our DFT code", "known_error": "In our tests on 61 crystals, our DFT code and VASP agreed within 0.05 eV on a centre and 1 point on a share nine times in ten, but another choice of orbitals often changes a share by 10 to 60% of itself, and typically moves a centre by 0.1 eV, or by 0.3 for an early metal's d and 0.7 for a metal's p."}, "notes": ["Our DFT code projects the states on free atoms' orbitals, made orthogonal by Löwdin's method, and our own script averages over energy, so counts and shares are approximate.", "A shell's centre is the mean energy of the middle 80% of its filled states, over all its element's atoms, and its marks are the means around their 10% and 90% points. Its count includes its share of the bonds, so a formally empty shell has one too.", "Energies are from the valence-band top, and states are counted down to −17 eV. A shell may have gaps between its marks, so its centre is a mean and needn't be a level. Weight in a distant band can pull a mark far out, and the centre too.", "The shares of the highest filled and the lowest empty state are means over any states that are degenerate with them. Those within 0.3 eV can differ, since a flatter band nearby can outweigh that state.", "The rest of the states lies in shells that aren't named, such as most elements' outer s, or in no orbital, as between the atoms. Most metals' empty p shells aren't projected on, so their neighbours' counts and shares take in part of that weight.", "These states are calculated without spin–orbit coupling, which would split In 5p.", "The remaining notes are on the crystal's structure and ground state.", "The gap of a halide in r²SCAN+rVV10 is typically 25 to 35% too narrow, by our tests."], "values": {"filled_shells": {"K 3p": {"electrons_per_atom": 6.0, "centre_eV": -12.93, "lower_mark_eV": -13.3, "upper_mark_eV": -12.6}, "In 5s": {"electrons_per_atom": 1.9, "centre_eV": -2.06, "lower_mark_eV": -4.4, "upper_mark_eV": -0.1}, "In 5p": {"electrons_per_atom": 0.8, "centre_eV": null, "lower_mark_eV": null, "upper_mark_eV": -2.7}, "Cl 3p": {"electrons_per_atom": 5.7, "centre_eV": -2.67, "lower_mark_eV": -3.5, "upper_mark_eV": -2.1}}, "shares_within_0.3_eV_of_the_valence_band_top_percent": {"In 5s": 51, "Cl 3p": 45, "the rest": 4}, "shares_within_0.3_eV_of_the_conduction_band_bottom_percent": {"In 5p": 61, "Cl 3p": 8, "the rest": 31}, "shares_of_the_highest_filled_state_percent": {"In 5s": 54, "Cl 3p": 44, "the rest": 2}, "shares_of_the_lowest_empty_state_percent": {"In 5p": 58, "Cl 3p": 7, "the rest": 36}}, "structure": {"cell": {"a": 7.388, "b": 4.309, "c": 7.63, "beta": 109.12}, "sites": [["K", "1a", 0, 0, 0], ["K", "1f", 0, 0.5, 0.5], ["Na", "1e", 0.5, 0.5, 0], ["In", "1g", 0.5, 0, 0.5], ["Cl", "2m", 0.2661, 0, 0.771], ["Cl", "2n", 0.257, 0.5, 0.231]], "relaxed_in": "r²SCAN+rVV10", "starting_structure": "a calculated one from the Alexandria database"}, "ground_state": {"method": "r²SCAN+rVV10", "program": "our DFT code", "energy_above_hull_meV_per_atom": 68, "magnetic_order": "none"}, "notes_on_the_results": {"notes": ["Part of In 5p lies far down, among the s bands, which pull its lower mark down to −14.9 eV, and can pull its centre too, which comes out at −5.12 eV, so neither is given as a value.", "The highest energy at which K 3p holds most of the states is −12.47 eV, and the next band begins 7.85 eV above that."]}, "run_times": {"this_property": ["Our DFT code, r²SCAN+rVV10 single point with density of states (8 atoms, 96 k-points, 832-point k-mesh for the density of states): 24 s on 16 vCPUs (Intel Xeon)."]}}